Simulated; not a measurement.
{"formula": "Rb2MnO3", "space_group": "Cmcm", "property": "orbital make-up of the electronic states", "method": {"name": "r²SCAN+U (U = 1.7 eV on Mn), with Löwdin's projections of the states", "program": "our DFT code", "known_error": "In our tests on eleven compounds of Cr to Ni, VASP's U, which acts on other orbitals than our DFT code's, gave the d states 1 to 9 points more of the valence edge, in one made the lowest empty state another band's, and moved the d states' centre up by up to 0.4 eV and the anion's p down by up to 0.6 in the five where those were compared, while another choice of orbitals often changes a share by 10 to 60% of itself."}, "notes": ["Our DFT code projects the states on free atoms' orbitals, made orthogonal by Löwdin's method, and our own script averages over energy, so counts and shares are approximate.", "A shell's centre is the mean energy of the middle 80% of its filled states, over all its element's atoms, and its marks are the means around their 10% and 90% points. Its count includes its share of the bonds, so a formally empty shell has one too.", "What a shell has below the lowest energy that is counted, as in the 2s bands of N, O and F, is left out, so its count can be short.", "Energies are from the valence-band top, and states are counted down to −12 eV, or −17 for Rb 4p. A shell may have gaps between its marks, so its centre is a mean and needn't be a level. Weight in a distant band can pull a mark far out, and the centre too.", "The U lowers the filled states of the shell that it acts on and raises the empty ones, so these figures depend on its size.", "The shares of the highest filled and the lowest empty state are means over any states that are degenerate with them. Those within 0.3 eV can differ, since a flatter band nearby can outweigh that state.", "The rest of the states lies in shells that aren't named, such as most elements' outer s, or in no orbital, as between the atoms. Most metals' empty p shells aren't projected on, so their neighbours' counts and shares take in part of that weight.", "These states are calculated without spin–orbit coupling, which would split Rb 4p.", "The remaining notes are on the crystal's structure and ground state.", "In our tests on oxides, the gap in r²SCAN with a U missed measured ones by 0.5 eV on average, and was about as often too wide as too narrow.", "r²SCAN+U can choose the wrong magnetic order, or give one to a crystal that really has none."], "values": {"filled_shells": {"Rb 4p": {"electrons_per_atom": 5.9, "centre_eV": -10.66, "lower_mark_eV": -11.2, "upper_mark_eV": -10.2}, "Mn 3d": {"electrons_per_atom": 4.9, "centre_eV": -3.75, "lower_mark_eV": -5.4, "upper_mark_eV": -0.8}, "O 2p": {"electrons_per_atom": 5.1, "centre_eV": -2.6, "lower_mark_eV": -4.8, "upper_mark_eV": -0.8}}, "shares_within_0.3_eV_of_the_valence_band_top_percent": {"O 2p": 69, "Mn 3d": 27, "the rest": 4}, "shares_within_0.3_eV_of_the_conduction_band_bottom_percent": {"Mn 3d": 52, "O 2p": 39, "the rest": 9}, "shares_of_the_highest_filled_state_percent": {"O 2p": 72, "Mn 3d": 26, "the rest": 3}, "shares_of_the_lowest_empty_state_percent": {"Mn 3d": 56, "O 2p": 34, "the rest": 10}}, "structure": {"cell": {"a": 10.313, "b": 7.196, "c": 5.425}, "sites": [["Rb", "8g", 0.1621, 0.1481, 0.25], ["Mn", "4c", 0, 0.5642, 0.25], ["O", "4c", 0, 0.8085, 0.25], ["O", "8e", 0.3799, 0, 0]], "relaxed_in": "r²SCAN+U (U = 1.7 eV on Mn)", "starting_structure": "a calculated one from the Alexandria database"}, "ground_state": {"method": "r²SCAN+U", "program": "our DFT code", "energy_above_hull_meV_per_atom": 39, "magnetic_order": "antiferromagnetic"}, "notes_on_the_results": {"notes": ["The highest energy at which Rb 4p holds most of the states is −10.05 eV, and the next band begins 4.30 eV above that."]}, "run_times": {"this_property": ["Our DFT code, r²SCAN+U single point with density of states (12 atoms, 5×5×5 k-mesh, 10×10×10 k-mesh for the density of states, spin-polarised): 2.2 min on 16 vCPUs (Intel Xeon)."]}}